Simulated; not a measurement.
{"material": "amorphous SiO₂/largely crystalline HfO₂ with an oxide layer of 75% Ce and 25% Sc", "family": "dipole layers between amorphous silica and largely crystalline hafnia", "design": {"dopant": "Ce", "codopant": "Sc", "share": 25}, "added_cations_1e14_per_cm2": {"Ce": 5.44, "Sc": 1.81}, "method": "Learned potentials made this structure. NEP89 quenched the two films, and PET-MAD relaxed them, and then, with every mass set to 25 u, melted the middle of the stack at 5000 K, held it at 3200 K for 4.5 ps, cooled it to 1400 K in 9 ps and then to 100 K, and relaxed it. r²SCAN at 500 eV (PAW, Γ point, dipole correction) then relaxed it for up to 12 steps, towards 0.12 eV/Å. Atoms tagged 0 stayed where the potentials put them, and those tagged 2 moved as one body. The undoped stacks' and crystalline oxides' values were calculated beforehand in the DFT code, with the same PAW files. A threshold shift is the vacuum step of a blank, which is the same stack with a layer of HfO₂, less this stack's.", "check_against_measurements": "This method missed its check: for six elements, differences between mean shifts were 0.32 V off, where 0.25 was allowed and predicting no change gives 0.44. That supports a large change's direction, and not its size. The other quantities are unchecked. No measured shift was compared for Ce. Measured with Sc alone, in other stacks: −0.05 V for a whole film of its oxide, with fixed charge taken out (Adachi et al., ECS Transactions 11(4), 157, 2007).", "limits": "There is no silicon channel, gate metal or fixed charge, and the layer was put at the interface by hand. The potentials have no explicit long-range electrostatics. PET-MAD's energies favour large dipoles more than r²SCAN's do, so it probably exaggerates differences between layers. The slab's free faces can set its gap. The melt's height is fixed by an assumed volume for each oxide, which the added thickness mostly repeats.", "note": "This is one small glass. Its step scatters from glass to glass by 0.6 to 1.2 V, depending on the layer, so only the mean of many is a prediction. A state's shares are as the DFT code divides it among the atoms, and another division would give other shares.", "zero_of_the_shifts": "The blank only adds HfO₂ to HfO₂, which should shift nothing, yet its vacuum step lies 0.26 ± 0.05 V from that of the stack with no layer, for an unknown cause. So the zero of these shifts is unsure by about that much, and those from the blank were mostly more negative than the measured ones.", "threshold_shift_of_all_cells_V": {"mean": -0.376, "standard_error": 0.057, "cells": 125, "mean_from_the_stack_with_no_layer": -0.111}, "r2SCAN": {"vacuum_step_hafnia_less_silica_eV": -1.096, "slab_gap_eV": 1.534, "highest_filled_state_shares": {"Si": 0.01, "O": 0.93, "Hf": 0.04, "Sc": 0.01, "Ce": 0.01}, "lowest_empty_state_shares": {"Si": 0.0, "O": 0.04, "Hf": 0.0, "Sc": 0.0, "Ce": 0.96}, "threshold_shift_V": 0.475, "largest_force_left_eV_per_angstrom": 0.115, "dopants": {"Ce": {"effective_coordination_number": 4.74, "oxygen_bond_angstrom": 2.221, "share_of_its_oxygens_on_Si": 0.35, "share_of_its_oxygens_on_Hf": 0.3}, "Sc": {"effective_coordination_number": 5.17, "oxygen_bond_angstrom": 2.075, "share_of_its_oxygens_on_Si": 0.3, "share_of_its_oxygens_on_Hf": 0.5}}, "Si_O_Si_bridges": 42, "oxygens_on_one_Si": 12, "O_O_bonds": 0}, "structure_from_the_learned_potentials": {"cell_angstrom": [10.5, 10.5, 30.0], "elements": "Si O O Si Si O O O O Si O O O Si O Si O Si O O O O Si O Si Si Si Si O O Si O O O Si Si Si Si O O O O Si O O O Si O O O O O O O O Si O O O O O O O O O Si O Si O Si O Si O O O Hf O O Hf O Hf Hf Hf O O Hf Hf O Hf O O O Hf O Hf O O O O O Hf Hf O O Hf O Hf O O O O O O Hf Hf O O Hf O O O O O Hf O Hf O O O Hf O Hf O O O Hf Hf O O Hf O O O O O O O O Sc Ce O Sc O Ce O Ce O O Ce O O Ce Ce O O O O", "tags": "01111010111010101101110001110011001101001000010100111111110111100010000121221121212121122221121111212221221111211112212212112222221221121211212111111111111111111111111", "positions_angstrom": [[6.169, 8.598, 8.817], [9.091, 9.74, 12.364], [9.555, 2.882, 13.029], [10.12, 9.919, 11.12], [9.546, 6.763, 12.194], [3.147, 6.063, 7.058], [2.089, 4.682, 11.418], [7.966, 6.501, 6.315], [5.523, 8.154, 10.245], [7.68, 10.318, 12.874], [9.295, 2.859, 10.353], [3.481, 0.656, 8.478], [6.188, 6.236, 11.851], [1.668, 5.991, 7.748], [6.634, 9.151, 12.414], [1.436, 3.488, 6.449], [0.026, 7.739, 13.061], [6.412, 2.546, 17.42], [7.749, 8.847, 9.009], [0.336, 9.904, 14.641], [4.955, 1.345, 10.478], [2.383, 7.246, 11.582], [9.06, 3.06, 6.795], [9.16, 4.525, 7.439], [2.323, 1.757, 8.666], [8.498, 2.653, 11.814], [6.016, 4.645, 12.123], [1.602, 6.084, 10.772], [2.502, 4.258, 5.436], [5.231, 5.897, 5.658], [8.888, 7.906, 9.687], [3.125, 3.174, 15.173], [0.892, 1.212, 9.187], [1.892, 6.64, 9.228], [5.837, 7.837, 11.818], [7.6, 0.213, 16.12], [6.396, 6.218, 6.802], [0.863, 9.117, 13.377], [6.425, 4.864, 7.739], [9.197, 1.808, 7.828], [8.79, 5.883, 13.296], [5.918, 7.503, 7.658], [6.14, 3.351, 7.162], [2.119, 2.193, 7.113], [5.834, 2.175, 8.232], [2.975, 2.85, 9.667], [3.899, 4.96, 6.085], [5.607, 4.38, 13.673], [10.445, 3.09, 5.854], [4.702, 3.563, 6.413], [2.37, 8.555, 13.806], [7.447, 3.894, 11.896], [0.014, 6.02, 11.124], [7.675, 10.459, 14.504], [0.997, 10.024, 11.988], [4.014, 2.632, 10.931], [4.574, 7.846, 12.848], [9.336, 0.464, 10.187], [7.493, 2.953, 6.28], [4.947, 3.959, 11.11], [8.409, 7.372, 11.159], [10.262, 8.678, 10.079], [2.009, 10.357, 17.012], [9.209, 6.753, 8.646], [0.376, 6.528, 6.828], [5.028, 0.92, 8.896], [7.588, 1.302, 12.169], [9.854, 1.72, 9.31], [5.696, 10.062, 8.396], [9.309, 6.097, 7.198], [1.32, 4.409, 7.809], [3.078, 7.294, 13.021], [7.356, 10.237, 22.746], [9.145, 6.309, 20.513], [2.103, 2.501, 24.512], [5.607, 3.873, 23.037], [2.126, 6.379, 20.576], [0.252, 0.856, 18.954], [3.858, 6.456, 24.139], [7.2, 3.267, 18.724], [2.106, 3.871, 23.039], [5.788, 10.102, 18.932], [9.106, 9.123, 23.039], [1.691, 7.832, 16.39], [5.609, 5.311, 24.563], [7.335, 2.129, 20.497], [0.383, 7.482, 20.366], [7.355, 7.711, 22.555], [0.358, 6.458, 24.139], [0.354, 7.71, 22.555], [9.106, 7.752, 24.512], [4.975, 7.12, 16.123], [2.004, 10.255, 19.158], [5.608, 0.061, 24.562], [2.186, 4.902, 19.157], [8.963, 10.326, 16.957], [4.012, 6.216, 18.882], [8.97, 3.588, 20.757], [2.104, 7.751, 24.514], [3.908, 9.118, 18.749], [2.106, 9.122, 23.041], [7.358, 6.458, 24.138], [3.851, 7.71, 22.556], [2.042, 1.023, 20.837], [0.357, 1.208, 24.137], [0.356, 10.236, 22.749], [0.353, 2.232, 20.467], [7.416, 8.664, 18.886], [9.094, 1.053, 20.813], [0.368, 6.122, 18.724], [0.353, 2.459, 22.553], [2.964, 5.924, 13.908], [7.403, 1.892, 16.281], [9.222, 4.824, 19.014], [7.384, 7.387, 20.463], [9.106, 0.061, 24.563], [3.85, 2.459, 22.553], [5.547, 4.895, 19.298], [0.358, 4.987, 22.75], [2.107, 0.06, 24.563], [2.085, 3.6, 20.916], [5.604, 2.503, 24.508], [2.135, 8.858, 20.792], [3.903, 7.596, 20.368], [2.109, 5.31, 24.564], [3.857, 1.209, 24.137], [9.104, 2.503, 24.508], [3.857, 4.986, 22.749], [5.604, 7.752, 24.511], [9.107, 3.873, 23.037], [9.222, 4.82, 16.951], [7.357, 1.209, 24.136], [3.856, 10.235, 22.749], [5.292, 1.417, 17.7], [5.648, 6.327, 20.756], [5.606, 9.123, 23.038], [3.731, 2.209, 20.43], [7.352, 2.462, 22.552], [5.714, 3.599, 20.904], [9.137, 10.158, 19.272], [9.108, 5.311, 24.563], [9.128, 8.834, 20.883], [7.358, 4.988, 22.747], [5.631, 8.872, 20.772], [3.041, 1.411, 18.661], [9.405, 7.626, 16.349], [5.581, 3.895, 17.015], [4.096, 0.212, 15.488], [0.221, 9.335, 16.492], [4.529, 5.044, 15.436], [2.322, 5.03, 17.11], [3.362, 1.607, 16.636], [7.291, 5.973, 18.755], [1.879, 3.653, 13.328], [3.176, 2.331, 12.281], [0.612, 5.986, 16.363], [5.45, 1.042, 20.415], [7.476, 0.75, 18.959], [8.594, 4.289, 14.631], [0.419, 3.635, 19.001], [7.107, 5.674, 15.477], [3.587, 8.891, 16.089], [7.366, 7.295, 16.723], [3.881, 3.729, 19.114], [0.318, 4.547, 14.678], [6.441, 9.718, 16.751], [0.308, 8.857, 18.818]]}, "structure_after_r2SCAN": {"cell_angstrom": [10.5, 10.5, 30.0], "elements": "Si O O Si Si O O O O Si O O O Si O Si O Si O O O O Si O Si Si Si Si O O Si O O O Si Si Si Si O O O O Si O O O Si O O O O O O O O Si O O O O O O O O O Si O Si O Si O Si O O O Hf O O Hf O Hf Hf Hf O O Hf Hf O Hf O O O Hf O Hf O O O O O Hf Hf O O Hf O Hf O O O O O O Hf Hf O O Hf O O O O O Hf O Hf O O O Hf O Hf O O O Hf Hf O O Hf O O O O O O O O Sc Ce O Sc O Ce O Ce O O Ce O O Ce Ce O O O O", "tags": "01111010111010101101110001110011001101001000010100111111110111100010000121221121212121122221121111212221221111211112212212112222221221121211212111111111111111111111111", "positions_angstrom": [[6.169, 8.598, 8.817], [9.181, 9.822, 12.243], [9.588, 2.948, 13.019], [10.15, 9.994, 10.946], [9.804, 6.977, 12.222], [3.147, 6.063, 7.058], [2.453, 4.85, 11.386], [7.966, 6.501, 6.315], [5.486, 8.209, 10.237], [7.757, 10.41, 12.704], [9.34, 2.887, 10.355], [3.481, 0.656, 8.478], [6.344, 6.298, 11.656], [1.668, 5.991, 7.748], [6.73, 9.193, 12.326], [1.436, 3.488, 6.449], [0.312, 8.043, 12.976], [6.539, 2.974, 17.08], [7.749, 8.847, 9.009], [0.56, 10.398, 14.343], [4.972, 1.334, 10.47], [2.581, 7.451, 11.443], [9.06, 3.06, 6.795], [9.16, 4.525, 7.439], [2.323, 1.757, 8.666], [8.535, 2.746, 11.809], [6.028, 4.738, 11.986], [1.81, 6.188, 10.785], [2.502, 4.258, 5.436], [5.231, 5.897, 5.658], [8.939, 7.941, 9.651], [3.187, 3.518, 15.009], [0.892, 1.212, 9.187], [1.892, 6.64, 9.228], [5.921, 7.872, 11.764], [7.707, 0.581, 15.867], [6.396, 6.218, 6.802], [1.07, 9.507, 13.15], [6.425, 4.864, 7.739], [9.197, 1.808, 7.828], [9.111, 6.2, 13.427], [5.918, 7.503, 7.658], [6.14, 3.351, 7.162], [2.119, 2.193, 7.113], [5.834, 2.175, 8.232], [2.992, 2.859, 9.65], [3.899, 4.96, 6.085], [5.304, 4.636, 13.424], [10.445, 3.09, 5.854], [4.702, 3.563, 6.413], [2.625, 9.038, 13.487], [7.504, 4.006, 12.053], [0.269, 6.069, 11.295], [7.779, 10.624, 14.311], [1.06, 10.275, 11.692], [4.09, 2.673, 10.87], [4.746, 7.783, 12.898], [9.234, 0.452, 10.048], [7.493, 2.953, 6.28], [5.123, 3.943, 10.899], [8.623, 7.436, 11.171], [10.327, 8.74, 9.933], [2.187, 10.817, 16.695], [9.209, 6.753, 8.646], [0.376, 6.528, 6.828], [5.028, 0.92, 8.896], [7.621, 1.387, 12.013], [9.854, 1.72, 9.31], [5.696, 10.062, 8.396], [9.309, 6.097, 7.198], [1.32, 4.409, 7.809], [3.147, 7.591, 12.924], [7.503, 10.767, 22.356], [9.312, 6.817, 20.133], [2.25, 3.032, 24.121], [5.754, 4.403, 22.646], [2.272, 6.891, 20.183], [0.404, 1.358, 18.58], [4.005, 6.987, 23.749], [7.339, 3.725, 18.339], [2.253, 4.402, 22.648], [5.94, 10.566, 18.621], [9.252, 9.653, 22.648], [1.838, 8.315, 16.014], [5.756, 5.841, 24.172], [7.478, 2.627, 20.127], [0.536, 7.987, 19.98], [7.502, 8.241, 22.164], [0.505, 6.988, 23.749], [0.5, 8.24, 22.164], [9.253, 8.283, 24.122], [5.216, 7.588, 15.939], [2.144, 10.765, 18.829], [5.755, 0.592, 24.171], [2.329, 5.42, 18.762], [9.098, 10.764, 16.663], [4.156, 6.721, 18.503], [9.123, 4.115, 20.357], [2.25, 8.282, 24.124], [4.057, 9.602, 18.397], [2.252, 9.652, 22.65], [7.505, 6.988, 23.748], [3.998, 8.24, 22.165], [2.181, 1.548, 20.49], [0.503, 1.739, 23.746], [0.503, 10.766, 22.358], [0.503, 2.745, 20.077], [7.586, 9.14, 18.536], [9.246, 1.574, 20.434], [0.527, 6.626, 18.306], [0.499, 2.99, 22.162], [2.785, 6.379, 13.944], [7.523, 2.279, 15.928], [9.398, 5.347, 18.655], [7.541, 7.883, 20.092], [9.253, 0.591, 24.172], [3.997, 2.99, 22.163], [5.69, 5.403, 18.933], [0.505, 5.517, 22.359], [2.254, 0.59, 24.172], [2.229, 4.134, 20.51], [5.75, 3.033, 24.117], [2.274, 9.366, 20.423], [4.044, 8.097, 19.99], [2.256, 5.84, 24.173], [4.004, 1.739, 23.747], [9.25, 3.033, 24.118], [4.004, 5.516, 22.358], [5.751, 8.283, 24.12], [9.254, 4.404, 22.646], [9.273, 5.32, 16.578], [7.504, 1.74, 23.745], [4.003, 10.766, 22.358], [5.428, 1.859, 17.371], [5.787, 6.842, 20.372], [5.753, 9.654, 22.648], [3.883, 2.738, 20.06], [7.499, 2.992, 22.161], [5.862, 4.122, 20.516], [9.282, 10.66, 18.916], [9.254, 5.842, 24.172], [9.286, 9.338, 20.509], [7.504, 5.519, 22.356], [5.787, 9.38, 20.409], [3.191, 1.901, 18.338], [9.586, 8.077, 15.971], [5.73, 4.311, 16.63], [4.268, 0.63, 15.135], [0.387, 9.79, 16.201], [4.596, 5.55, 15.234], [2.521, 5.569, 16.701], [3.524, 2.008, 16.344], [7.449, 6.446, 18.386], [2.016, 3.776, 13.242], [3.303, 2.409, 12.25], [0.795, 6.462, 15.856], [5.6, 1.566, 20.06], [7.612, 1.233, 18.605], [8.747, 4.455, 14.554], [0.574, 4.138, 18.581], [7.101, 6.019, 15.097], [3.791, 9.346, 15.816], [7.528, 7.634, 16.3], [4.03, 4.236, 18.708], [0.464, 4.614, 14.586], [6.523, 10.153, 16.506], [0.46, 9.356, 18.44]]}, "run_times": ["melt and quench of 2 cells with the learned potential PET-MAD, 64 runs (167 atoms): 2,553 to 7,236 s each on 4 vCPUs (AMD EPYC, Intel Xeon).", "r²SCAN relaxation, 128 runs (167 atoms): 514 to 8,829 s each on 16 vCPUs (AMD EPYC, Intel Xeon).", "HSE06 single point, 4 runs (167 atoms): 463 to 1,348 s each on 16 vCPUs (AMD EPYC, Intel Xeon)."]}